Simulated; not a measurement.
{"material": "amorphous C₅₄Si₄₆ at 2.572 g/cm³", "nominal_atomic_percent": {"C": 54.0, "Si": 46.0}, "how_its_cells_were_made": "Learned potentials (NEPs) cooled 6 melts of about 100 atoms (starting temperature 3700 to 4100 K) at 8.1 to 34 K/ps, at the stated density. Of several coolings of each, the amorphous one of lowest energy was annealed by the learned potential PET-MAD. The amorphous ones were 6 from the NEP fitted to PBEsol. VASP, in r²SCAN+rVV10 without spin, then relaxed each glass's atoms at 0 K. Springs hindered gas molecules from forming while it was hot. The density is an input. So fast a quench leaves far more dangling bonds than a real film has, and the composition may really crystallise or unmix.", "cell": "Number 3 of 6. One cell's values scatter about the glass's.", "atoms_in_the_cell": {"C": 54, "Si": 46}, "structure": {"method": "A learned potential's quench, last relaxed in r²SCAN+rVV10 by our DFT code.", "cubic_cell_side_angstrom": 10.78, "positions_angstrom": {"C": [[1.23, 9.15, 1.47], [0.72, 8.07, 4.41], [5.68, 9.44, 6.5], [5.1, 3.02, 0.17], [0.53, 3.61, 3.59], [2.39, 1.95, 3.98], [6.73, 2.96, 4.47], [7.14, 4.43, 8.86], [6.13, 8.68, 3.44], [1.31, 6.46, 7.17], [6.48, 5.65, 5.97], [7.75, 7.28, 8.21], [7.36, 0.29, 5.37], [1.66, 6.23, 1.55], [4.26, 1.33, 6.03], [0.68, 4.86, 4.21], [9.98, 7.31, 10.49], [2.5, 4.8, 1.67], [9.35, 3.3, 7.35], [6.94, 10.54, 1.04], [6.81, 7.65, 0.55], [4.04, 4.34, 4.86], [10.72, 8.8, 7.51], [5.77, 10.54, 0.35], [0.19, 0.21, 3.06], [0.52, 1.07, 8.51], [2.45, 9.59, 6.88], [4.04, 3.35, 8.39], [3.38, 6.77, 3.93], [10.6, 4.17, 0.59], [2.2, 8.0, 9.65], [4.51, 5.64, 10.22], [6.43, 1.72, 7.6], [8.46, 8.53, 5.56], [2.81, 6.03, 7.41], [1.81, 1.65, 0.81], [4.16, 7.95, 1.29], [9.66, 10.3, 3.3], [4.75, 8.36, 8.98], [3.15, 1.12, 1.3], [9.15, 9.06, 2.56], [10.64, 0.93, 5.77], [2.72, 3.41, 9.42], [8.58, 2.0, 9.88], [1.52, 3.41, 6.57], [7.73, 4.87, 10.28], [9.83, 10.68, 0.3], [5.61, 5.07, 2.43], [8.46, 10.26, 8.21], [8.02, 2.76, 1.68], [3.37, 9.85, 3.87], [5.49, 6.5, 6.39], [9.44, 4.6, 6.94], [3.55, 0.6, 9.2]], "Si": [[3.91, 10.24, 5.82], [3.8, 5.07, 3.11], [1.22, 8.13, 6.31], [3.61, 6.85, 9.05], [0.09, 5.89, 0.6], [9.03, 0.6, 4.74], [0.42, 4.95, 6.15], [1.47, 9.46, 3.33], [0.71, 10.51, 7.17], [8.23, 1.07, 0.69], [8.87, 8.64, 7.41], [0.62, 1.72, 4.19], [9.59, 0.52, 9.3], [3.24, 0.72, 3.06], [8.96, 3.56, 0.16], [8.05, 6.83, 10.11], [7.26, 8.87, 2.01], [6.44, 3.8, 1.21], [1.51, 6.49, 3.52], [3.51, 4.22, 0.15], [6.16, 1.74, 5.68], [7.79, 2.74, 8.38], [4.56, 1.15, 0.02], [7.03, 10.78, 7.24], [3.11, 2.78, 5.4], [5.92, 4.55, 4.45], [7.79, 5.55, 7.38], [5.33, 8.73, 10.75], [4.35, 8.33, 3.15], [3.82, 6.03, 5.69], [5.38, 6.45, 1.03], [1.99, 1.67, 9.6], [0.66, 0.2, 1.23], [5.93, 7.92, 7.61], [10.15, 8.87, 0.92], [8.09, 2.43, 3.49], [5.38, 4.19, 9.36], [2.37, 7.86, 0.76], [0.11, 2.25, 7.09], [0.57, 7.58, 8.82], [6.83, 9.29, 5.0], [3.22, 9.47, 8.7], [4.56, 1.66, 7.88], [2.59, 4.23, 7.8], [1.12, 3.46, 1.7], [9.65, 8.35, 4.27]]}}, "density": {"method": "It's an input.", "g_per_cm3": 2.57}, "pressure": {"method": "The static pressure at that density, in r²SCAN+rVV10 by our DFT code.", "known_error": "It was within 1.5 GPa of VASP's in 19 films. It depends on the quench, and isn't a prediction of a deposited film's stress.", "gpa": -9.2}, "thermal_conductivity": {"method": "Calculated by the harmonic theory of Allen and Feldman, in r²SCAN+rVV10 without spin, by our plane-wave PAW DFT code. That relaxed the cell's atoms again at its volume, to 0.003 eV/Å, and found its force constants by perturbation theory, at 500 eV and the k-point (¼, ¼, ¼). They were interpolated to 4×4×4 wavevectors. The long-ranged forces of the Born charges are left out in this cell, where the filled and empty levels at that k-point, which may be a defect's, lie within 0.5 eV, and the levels there are smeared by 0.05 eV. A mode's diffusivity sums its couplings to the others by the heat flux, and we gave that sum's delta function a Gaussian's standard deviation of 1.7 meV, which is four spacings of the lower half of the modes. The modes have Bose–Einstein statistics, and the structure is frozen at every temperature. Anharmonicity, the long free paths of sound waves, any electrons' heat and a film's interfaces are left out.", "known_error": "It failed its check, and can read far too low. For 17 films of silicon nitride, silicon and carbon at room temperature, it gave a median 0.7 of the measured value, and 0.4 to 1.0 for eight in ten. It told them apart no better than one constant does. Hydrogenated silicon came out at a third of the measured value, and a bulk diamond-like carbon at under a tenth. Three carbon films read 0.8 to 1.5 at room temperature, and 0.4 to 0.9 at 100 K.", "cautions": ["Some of these results are doubtful; see the notes after them."], "at_300_k_w_per_m_k": 1.31, "along_x_y_and_z_at_300_k_w_per_m_k": [1.26, 1.36, 1.3], "by_temperature_w_per_m_k": {"100 K": 0.541, "150 K": 0.851, "200 K": 1.07, "250 K": 1.21, "300 K": 1.31, "400 K": 1.43, "500 K": 1.49, "600 K": 1.53}, "notes_on_the_results": {"cautions": ["In this cell, halving or doubling the Gaussian changes the value at 300 K by 14%.", "In this cell, halving or doubling the Gaussian changes the value at 100 K by 28%."]}}, "run_times": ["r²SCAN+rVV10 relaxation, perturbation theory and Allen–Feldman sums in our DFT code (100 atoms): 422 s on 16 vCPUs (AMD EPYC)."]}